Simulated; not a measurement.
{"formula": "MnRuIrGe", "space_group": "F-43m", "property": "Mössbauer parameters", "of": {"nucleus": "193Ir"}, "method": {"name": "r²SCAN", "program": "dft", "known_error": "These runs use the DFT code's usual PAW data, as the ground state did."}, "notes": ["The hyperfine field rests on the calculated magnetic order, leaves out its orbital and dipolar parts, which can be as large, and isn't given as a value. It has hardly been tested at this nucleus, and may be several times off.", "Spin–orbit coupling is left out, which can move the gradients at and beside Ir. In our tests it moved some heavy elements' by next to nothing, and Bi's in Bi₂Se₃ by over half.", "The gradients are those of the magnetic state, whose order, uneven filling of the orbitals or slight distortion can give a site a gradient or an asymmetry that the structure's symmetry forbids.", "A range runs over a site's atoms, which the magnetic state makes differ.", "The remaining notes are on the crystal's structure and ground state.", "r²SCAN can give a metal moments that are too large, or that the real one lacks, and can choose the wrong order."], "caution": "The crystal's structure or ground state is in some doubt; see the notes after the results.", "structure": {"cell": {"a": 6.023}, "sites": [["Mn", "4a", 0, 0, 0], ["Ru", "4c", 0.25, 0.25, 0.25], ["Ir", "4d", 0.75, 0.75, 0.75], ["Ge", "4b", 0.5, 0.5, 0.5]], "relaxed_in": "r²SCAN", "starting_structure": "a calculated one from the Alexandria database"}, "values": {"sites": {"Ir": {"isomer_shift_mm_per_s": {"from": -0.81, "to": -0.66}, "quadrupole_splitting_mm_per_s": {"from": -0.08, "to": 0.44}, "Vzz_1e21_V_per_m2": {"from": -0.52, "to": 2.86}, "asymmetry": 0, "Vzz_axis": "along ⟨111⟩ (along its bonds to Ge and Mn)", "contact_hyperfine_field_T": null}}}, "ground_state": {"method": "r²SCAN", "program": "dft", "energy_above_hull_meV_per_atom": 19, "magnetic_order": "antiferromagnetic"}, "notes_on_the_results": {"notes": ["The parameters are for atoms at rest. Velocities are for the γ ray of 73 keV. The splitting has the sign of eQVzz, for the ground level's tabulated quadrupole moment Q of +751 mb (Stone, IAEA, INDC(NDS)-0833, 2021).", "At Ir, a coarser mesh of k-points changes the quadrupole splitting by 0.02 mm/s.", "At Ir the calculation gives a contact hyperfine field of size 29.0 to 85.7 T.", "By Löwdin's projections in the DFT code, Ir's d orbitals hold 8.14 electrons, and dxy + dx²−y² − (dxz + dyz)/2 − dz² is +0.02, with z along the axis of Vzz. These counts move charge from anions to cations, so they compare only between sites with like neighbours, and to about 0.03 electron. A positive imbalance makes Vzz more positive, but uneven p orbitals, which aren't counted, often outweigh it.", "The isomer shift is against Ir metal, from the density at the nucleus by a straight line that is fitted to the measured shifts of 7 sites. So few sites make the known error itself unsure, and five of them are complex ions, which we calculated in salts of our own choice.", "The structure's symmetry would allow no gradient at Ir, but the magnetic order, or a distortion too slight to be shown, breaks that symmetry.", "The remaining notes are on the crystal's structure and ground state.", "In its magnetic order, a distortion strains the crystal by up to 0.2% and shifts atoms by up to 0.03 Å, which is averaged out in the structure that is given."]}, "run_times": {"this_property": ["r²SCAN single point with electric field gradients (16 atoms, 1,024 k-points, spin-polarised): 2.5 min on 16 vCPUs (Intel Xeon).", "r²SCAN single point with electric field gradients on a coarser k-mesh as a check (16 atoms, 432 k-points, spin-polarised): 3.4 min on 4 vCPUs (Intel Xeon).", "r²SCAN single point (16 atoms, 1,024 k-points, spin-polarised): 82 s on 16 vCPUs (AMD EPYC).", "Together these used 76 vCPU-minutes."]}}